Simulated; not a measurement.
{"formula": "Cs2AlBS4", "space_group": "Fddd", "property": "relaxed structure and formation energy", "method": {"name": "r²SCAN+rVV10", "program": "dft"}, "notes": ["A learned potential took the relaxation's first steps, and DFT finished it. No distortion of lower symmetry was looked for, except any that an order of spins or orbitals brings, so the crystal may be unstable against one.", "The hull is built from a list of measured and predicted phases of these elements, in the same method. Most of those were relaxed by a learned potential and then loosely by DFT, which in a few left the potential's cell as it was.", "Our list of phases has no other structure of this formula, so none was compared.", "The gap in r²SCAN+rVV10 is typically 20 to 30% too narrow, by our tests."], "values": {"formation_energy_eV_per_atom": -1.252, "energy_above_hull_meV_per_atom": 48, "cohesive_energy_eV_per_atom": 4.24, "band_gap_eV": 3.54, "gap_is_direct": false, "least_direct_gap_eV": 3.62, "density_g_per_cm3": 3.21, "volume_Å3_per_atom": 27.91, "magnetic_order": "none", "dimensions_of_bonding": 3, "is_polar": false, "nearest_neighbours_Å": {"B–S": 1.97, "Al–S": 2.22, "Cs–S": 3.46}, "neighbours": {"Cs": "8 S at 3.46 to 3.76 Å [2 more S at 4.50 Å]", "Al": "4 S at 2.22 Å [AlS₄ tetrahedron, angles 90 to 121°]", "B": "4 S at 1.97 Å", "S": "1 B at 1.97 Å, 1 Al at 2.22 Å (B–S–Al 82°) and 4 Cs at 3.46 to 3.76 Å"}, "shortest_distances_of_other_pairs_Å": {"Cs–B": 4.04}, "lowest_mixture_of_other_formulas": [{"formula": "CsAlS2", "space_group": "C2/c", "share_of_atoms": 0.5, "formation_energy_eV_per_atom": -1.562, "structure_is_by_analogy": true}, {"formula": "CsBS2", "space_group": "I4_1/acd", "share_of_atoms": 0.5, "formation_energy_eV_per_atom": -1.038, "structure_is_from": "OQMD"}], "energy_above_that_mixture_meV_per_atom": 48}, "structure": {"origin_choice": 2, "cell": {"a": 5.498, "b": 13.357, "c": 24.319}, "sites": [["Cs", "16g", 0.125, 0.125, 0.3007], ["Al", "8a", 0.125, 0.125, 0.125], ["B", "8b", 0.125, 0.125, 0.625], ["S", "32h", 0.0896, 0.2924, 0.8286]], "relaxed_in": "r²SCAN+rVV10", "before_relaxation": {"source": "a calculated one from the Alexandria database", "space_group": "Fddd", "origin_choice": 2, "cell": {"a": 5.54, "b": 13.952, "c": 24.975}, "sites": [["Cs", "16g", 0.125, 0.125, 0.3012], ["Al", "8a", 0.125, 0.125, 0.125], ["B", "8b", 0.125, 0.125, 0.625], ["S", "32h", 0.088, 0.295, 0.8302]]}}, "notes_on_the_results": {"notes": ["Through its 4 S, Al shares edges with 2 B. Through its 4 S, B shares edges with 2 Al. That count leaves out Cs.", "The formation energy is relative to bcc Cs, fcc Al, α-rhombohedral B and orthorhombic S₈.", "No moments survive from a start with parallel spins.", "The band gap is indirect, from Γ to a point near k = (0.37, 1, 1). The least direct gap lies at Γ. Here k is in the reciprocal axes of the conventional cell."], "on_the_method": {"known_error": "On compounds with a large volume per atom in our tests, it missed measured formation enthalpies by 0.06 eV per atom and volumes by 1.7% on average. Its competing phases and elements may have used any of our builds. Put on one zero, their energies agreed within 0.13 meV per atom in nine of ten, but about one magnetic run in fifty ended in another state."}}, "run_times": {"relaxation_and_ground_state": ["The learned potential PET-MAD, first guess at the structure, which DFT may not use (16 atoms): 11 s on 4 vCPUs (Intel Xeon).", "r²SCAN+rVV10 single point, 2 runs (16 atoms): 19 s (20 k-points, spin-polarised) and 24 s (80 k-points) on 4 vCPUs (Intel Xeon).", "r²SCAN+rVV10 relaxation (16 atoms, 20 k-points, 6 steps): 9 s on 16 vCPUs (Intel Xeon).", "r²SCAN+rVV10 single point with band energies, 2 runs (16 atoms, 20 k-points): 13 s (bands at 64 k-points) and 15 s (bands at 33 k-points) on 16 vCPUs (Intel Xeon).", "Together these used 13 vCPU-minutes."]}}